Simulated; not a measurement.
{"formula": "YAg3Sc2Se6", "space_group": "C2/m", "property": "spin–orbit splittings at the band edges", "method": {"name": "r²SCAN with spin–orbit coupling", "program": "dft", "known_error": "In our tests on 11 semiconductors with no atom heavier than tellurium, r²SCAN's split-off energies were typically 5% under the measured ones (in Carrier and Wei, arXiv:cond-mat/0403409), while its gaps are usually too narrow, and its spin splittings have had only one test against measurement (Sakano et al., arXiv:1205.3005)."}, "notes": ["The bands, and so the gap, were made self-consistent with spin–orbit coupling, with no atom moved.", "The crystal has an inversion, which with time reversal keeps every level twofold, so no band's spins are split.", "Coordinates of k are in the reciprocal axes of the conventional cell.", "The remaining notes are on the crystal's structure and ground state.", "r²SCAN puts Cu's and Ag's filled d levels too high, so such a compound's gap is typically 0.6 to 1.1 eV too narrow, and can close."], "structure": {"cell": {"a": 6.938, "b": 12.028, "c": 6.929, "beta": 109.3}, "sites": [["Ag", "2a", 0, 0, 0], ["Ag", "4g", 0, 0.3396, 0], ["Y", "2d", 0, 0.5, 0.5], ["Sc", "4h", 0, 0.1681, 0.5], ["Se", "4i", 0.2307, 0, 0.7355], ["Se", "8j", 0.249, 0.1733, 0.2651]], "relaxed_in": "r²SCAN", "starting_structure": "a calculated one from the Alexandria database"}, "values": {"r²SCAN_gap_without_the_coupling_eV": 1.46, "r²SCAN_gap_with_the_coupling_eV": 1.37, "valence_top_at": "zone-boundary point k = (0, 0, 0.5)", "conduction_bottom_at": "zone-boundary point k = (0, 1, 0)", "valence_spin_splitting_meV": 0, "valence_spin_splitting_coefficient_α_eV_Å": 0, "conduction_spin_splitting_meV": 0, "conduction_spin_splitting_coefficient_α_eV_Å": 0}, "ground_state": {"method": "r²SCAN", "program": "dft", "energy_above_hull_meV_per_atom": 42, "magnetic_order": "none"}, "notes_on_the_results": {"notes": ["Without the coupling, neither edge is a threefold level that lies clear of the other bands, so no split-off energy is given."]}, "run_times": {"this_property": ["r²SCAN+SOC single point with band energies (12 atoms, 36 k-points, with a search for the band edges over many further k-points): 18 s on 16 vCPUs (AMD EPYC)."]}}